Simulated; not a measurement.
{"formula": "AgNbBr6", "space_group": "R-3", "property": "spin–orbit splittings at the band edges", "method": {"name": "r²SCAN with spin–orbit coupling", "program": "dft", "known_error": "In our tests on 11 semiconductors with no atom heavier than tellurium, r²SCAN's split-off energies were typically 5% under the measured ones (in Carrier and Wei, arXiv:cond-mat/0403409), while its gaps are usually too narrow, and its spin splittings have had only one test against measurement (Sakano et al., arXiv:1205.3005)."}, "notes": ["The bands, and so the gap, were made self-consistent with spin–orbit coupling, with no atom moved.", "The crystal has an inversion, which with time reversal keeps every level twofold, so no band's spins are split.", "Coordinates of k are in the reciprocal axes of the conventional cell.", "The remaining notes are on the crystal's structure and ground state.", "r²SCAN+rVV10 puts Cu's and Ag's filled d levels too high, so such a compound's gap is typically 1 to 2 eV too narrow, and can close."], "values": {"r²SCAN_gap_without_the_coupling_eV": 1.2, "r²SCAN_gap_with_the_coupling_eV": 1.18, "valence_top_at": "zone-boundary point k = (0, 0.5, 1)", "conduction_bottom_at": "zone-boundary point k = (0.5, 0, 0.5)", "valence_spin_splitting_meV": 0, "valence_spin_splitting_coefficient_α_eV_Å": 0, "conduction_spin_splitting_meV": 0, "conduction_spin_splitting_coefficient_α_eV_Å": 0}, "structure": {"cell": {"a": 6.553, "c": 18.089}, "sites": [["Ag", "3a", 0, 0, 0], ["Nb", "3b", 0, 0, 0.5], ["Br", "18f", 0.0188, 0.3257, 0.4201]], "relaxed_in": "r²SCAN+rVV10", "starting_structure": "a calculated one from the Alexandria database"}, "ground_state": {"method": "r²SCAN+rVV10", "program": "dft", "energy_above_hull_meV_per_atom": 16, "magnetic_order": "none"}, "notes_on_the_results": {"notes": ["Without the coupling, neither edge is a threefold level that lies clear of the other bands, so no split-off energy is given."]}, "run_times": {"this_property": ["r²SCAN single point, 2 runs (8 atoms): 6 s (50 k-points) and 7 s (200 k-points) on 4 vCPUs (AMD EPYC).", "r²SCAN single point with band energies, 2 runs (8 atoms, 50 k-points): 7 s (bands at 63 k-points) and 9 s (bands at 74 k-points) on 4 vCPUs (AMD EPYC).", "r²SCAN+SOC single point with band energies (8 atoms, 50 k-points, with a search for the band edges over many further k-points): 8 s on 16 vCPUs (Intel Xeon).", "Together these used 4.1 vCPU-minutes."]}}